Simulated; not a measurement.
{"formula": "MgPd4Bi", "space_group": "C2/m", "property": "Bader charges", "method": {"name": "r²SCAN, with Bader's analysis of the density", "program": "our DFT code", "known_error": "In our tests on over 100 crystals, our DFT code's and VASP's mean charges of an element differed by 0.01 e in the median, and by about 0.3 e at most, in perchlorates, where our DFT code's match a calculation with all the electrons."}, "notes": ["Sites are numbered by element in the order of the structure's list, and are given only where an element's atoms differ by 0.05 e or more.", "A Bader charge is not an oxidation state: in a salt it's usually smaller, and in an alloy it also counts how the atoms share the space.", "Our own script averages the atoms' charges, and gives any maximum of the density on a bond between two like atoms of a non-metal or metalloid to those atoms.", "Electrons between the atoms, as in an electride, count as an atom's unless the density has a maximum there.", "The values leave out spin–orbit coupling."], "values": {"mean_charges_e": {"Mg": 1.61, "Pd": -0.49, "Bi": 0.36}, "charges_of_unlike_sites_e": {"Pd1": -0.52, "Pd2": -0.47}, "mean_basin_volumes_Å3": {"Mg": 5.5, "Pd": 18.7, "Bi": 20.7}}, "structure": {"cell": {"a": 9.273, "b": 3.817, "c": 6.08, "beta": 109.9}, "sites": [["Mg", "2a", 0, 0, 0], ["Pd", "4i", 0.3329, 0, 0.1576], ["Pd", "4i", 0.3366, 0, 0.6839], ["Bi", "2c", 0, 0, 0.5]], "relaxed_in": "r²SCAN", "starting_structure": "a calculated one from the Alexandria database"}, "ground_state": {"method": "r²SCAN", "program": "our DFT code", "energy_above_hull_meV_per_atom": 61, "magnetic_order": "none"}, "run_times": {"this_property": ["Our DFT code, r²SCAN single point with Bader charges (6 atoms, 864 k-points): 32 s on 4 vCPUs (AMD EPYC)."]}}